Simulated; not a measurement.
{"formula": "C9H16O5S", "space_group": "P2_1", "property": "orbital make-up of the electronic states", "method": {"name": "r²SCAN+rVV10, with Löwdin's projections of the states", "program": "our DFT code", "known_error": "In our tests on 61 crystals, our DFT code and VASP agreed within 0.05 eV on a centre and 1 point on a share nine times in ten, but another choice of orbitals often changes a share by 10 to 60% of itself, and typically moves a centre by 0.1 eV, or by 0.3 for an early metal's d and 0.7 for a metal's p."}, "notes": ["Our DFT code projects the states on free atoms' orbitals, made orthogonal by Löwdin's method, and our own script averages over energy, so counts and shares are approximate.", "A shell's centre is the mean energy of the middle 80% of its filled states, over all its element's atoms, and its marks are the means around their 10% and 90% points. Its count includes its share of the bonds, so a formally empty shell has one too.", "What a shell has below the lowest energy that is counted, as in the 2s bands of N, O and F, is left out, so its count can be short.", "Energies are from the valence-band top, and states are counted down to −12 eV. A shell may have gaps between its marks, so its centre is a mean and needn't be a level. Weight in a distant band can pull a mark far out, and the centre too.", "The shares of the highest filled and the lowest empty state are means over any states that are degenerate with them. Those within 0.3 eV can differ, since a flatter band nearby can outweigh that state.", "The rest of the states lies in shells that aren't named, such as most elements' outer s, or in no orbital, as between the atoms.", "The remaining notes are on the crystal's structure and ground state.", "In a crystal of molecules, the gap in r²SCAN+rVV10 was typically 35 to 45% narrower than by G₀W₀ in our tests."], "structure": {"cell": {"a": 8.876, "b": 5.759, "c": 10.423, "beta": 106.34}, "sites": [["C", "2a", 0.0793, 0.016, 0.2712], ["C", "2a", 0.1459, 0.1189, 0.4097], ["C", "2a", 0.2036, 0.8312, 0.2725], ["C", "2a", 0.2046, 0.7437, 0.1354], ["C", "2a", 0.2456, 0, 0.7387], ["C", "2a", 0.2579, 0.9078, 0.6062], ["C", "2a", 0.2879, 0.6486, 0.6087], ["C", "2a", 0.3242, 0.1024, 0.4354], ["C", "2a", 0.344, 0.5866, 0.1432], ["H", "2a", 0.0372, 0.4409, 0.7426], ["H", "2a", 0.019, 0.1369, 0.0854], ["H", "2a", 0.0606, 0.4819, 0.1303], ["H", "2a", 0.1017, 0.2929, 0.4205], ["H", "2a", 0.1429, 0.9238, 0.7605], ["H", "2a", 0.1805, 0.6809, 0.3296], ["H", "2a", 0.184, 0.5548, 0.6161], ["H", "2a", 0.2071, 0.8893, 0.0685], ["H", "2a", 0.2277, 0.3049, 0.9782], ["H", "2a", 0.2332, 0.1885, 0.733], ["H", "2a", 0.3163, 0.5952, 0.518], ["H", "2a", 0.3485, 0.9527, 0.8199], ["H", "2a", 0.3513, 0.4477, 0.216], ["H", "2a", 0.3883, 0.26, 0.4261], ["H", "2a", 0.387, 0.6033, 0.6939], ["H", "2a", 0.4511, 0.6893, 0.176], ["O", "2a", 0.0574, 0.6286, 0.0816], ["O", "2a", 0.076, 0.1921, 0.1757], ["O", "2a", 0.1153, 0.9622, 0.5045], ["O", "2a", 0.3493, 0.9381, 0.3407], ["O", "2a", 0.3798, 0.0295, 0.5685], ["S", "2a", 0.3437, 0.4586, 0.9837]], "relaxed_in": "r²SCAN+rVV10", "starting_structure": "a measured one from the Crystallography Open Database"}, "values": {"filled_shells": {"C 2p": {"electrons_per_atom": 2.7, "centre_eV": -5.18, "lower_mark_eV": -9.1, "upper_mark_eV": -2.1}, "H 1s": {"electrons_per_atom": 0.7, "centre_eV": -5.21, "lower_mark_eV": -9.8, "upper_mark_eV": -2.2}, "O 2p": {"electrons_per_atom": 4.6, "centre_eV": -3.93, "lower_mark_eV": -8.9, "upper_mark_eV": -0.9}, "S 3p": {"electrons_per_atom": 4.3, "centre_eV": -1.99, "lower_mark_eV": -5.6, "upper_mark_eV": 0.0}}, "shares_within_0.3_eV_of_the_valence_band_top_percent": {"S 3p": 85, "C 2p": 7, "O 2p": 3, "H 1s": 3, "the rest": 2}, "shares_within_0.3_eV_of_the_conduction_band_bottom_percent": {"H 1s": 31, "S 3p": 25, "C 2p": 14, "O 2p": 2, "the rest": 28}, "shares_of_the_highest_filled_state_percent": {"S 3p": 81, "C 2p": 9, "O 2p": 6, "H 1s": 3, "the rest": 2}, "shares_of_the_lowest_empty_state_percent": {"H 1s": 39, "S 3p": 16, "C 2p": 15, "O 2p": 2, "the rest": 28}}, "ground_state": {"method": "r²SCAN+rVV10", "program": "our DFT code", "energy_above_hull_meV_per_atom": 184, "magnetic_order": "none"}, "notes_on_the_results": {"notes": ["The remaining notes are on the crystal's structure and ground state.", "Its volume ends 5% smaller than in the measured structure from which it began. The calculation leaves out thermal and zero-point expansion."]}, "run_times": {"this_property": ["Our DFT code, r²SCAN+rVV10 single point with density of states (62 atoms, 45 k-points, 420-point k-mesh for the density of states): 2.3 min on 16 vCPUs (AMD EPYC)."]}}